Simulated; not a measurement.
{"formula": "CrSnO4", "space_group": "P2_1/c", "property": "magnetic ground state among collinear orders", "method": {"name": "r²SCAN+U (U = 1 eV on Cr)", "program": "dft", "known_error": "On oxides and halides with a U in our tests, it told rightly whether a magnet has a net moment or is an antiferromagnet in 158 of 184, missed measured ordered moments by 0.3 μB on average, and gave an order to 10 of 11 that really have none. Its competing phases and elements may have used any of our builds. Put on one zero, their energies agreed within 0.13 meV per atom in nine of ten, but about one magnetic run in fifty ended in another state."}, "notes": ["The moments are spins alone, and a site's is that within a sphere whose radius is about 0.4 of its atom's shortest bond.", "A label such as O1 counts that element's sites, in the structure's order.", "The values with spin–orbit coupling rest on a further run, with no atom moved and the spins started along c. All the others leave it out."], "caution": "Some of these results are doubtful; see the notes after them.", "values": {"magnetic_order": "ferromagnetic", "kind_of_order_is_decided_in_this_method": true, "net_moment_μB_per_formula_unit": 2.0, "magnetisation_T": 0.36, "site_moments_μB": {"Cr": 1.84, "O1": -0.11}, "with_spin_orbit": {"sizes_of_spin_moments_μB": {"Cr": 1.84}, "net_spin_moment_μB_per_formula_unit": 2.0}, "without_it_on_the_same_k_points": {"sizes_of_spin_moments_μB": {"Cr": 1.84}, "net_spin_moment_μB_per_formula_unit": 2.0}, "list_of_orders": [{"order": "parallel spins", "energy_meV_per_magnetic_atom": 0}, {"order": "spins opposed in none of the Cr–Cr pairs at 3.58 Å, none at 4.60 Å and half at 5.49 Å", "energy_meV_per_magnetic_atom": 2.1}, {"order": "spins opposed in 1/4 of the Cr–Cr pairs at 3.58 Å, half at 4.60 Å and 1/4 at 5.49 Å", "energy_meV_per_magnetic_atom": 17.5}, {"order": "spins opposed in half of the Cr–Cr pairs at 3.58 Å, none at 4.60 Å and half at 5.49 Å", "energy_meV_per_magnetic_atom": 33}, {"order": "spins opposed in all of the Cr–Cr pairs at 3.58 Å, none at 4.60 Å and half at 5.49 Å", "energy_meV_per_magnetic_atom": 65}]}, "structure": {"cell": {"a": 5.484, "b": 4.6, "c": 5.497, "beta": 111.43}, "sites": [["Cr", "2a", 0, 0, 0], ["Sn", "2d", 0.5, 0, 0.5], ["O", "4e", 0.1345, 0.2089, 0.3377], ["O", "4e", 0.339, 0.6743, 0.6371]], "relaxed_in": "r²SCAN+U (U = 1 eV on Cr)", "starting_structure": "a calculated one from the Alexandria database"}, "ground_state": {"method": "r²SCAN+U", "program": "dft", "energy_above_hull_meV_per_atom": 69}, "notes_on_the_results": {"notes": ["By their coarse meshes of k-points, the list's energies can be several meV off.", "This is the lowest state found from 17 collinear starts. The list's distances and energies, per Cr, are from rougher runs with fewer k-points, on the structure relaxed from parallel spins. With the full k-points, and relaxed only where that promised a gain, the best other state lies 2.2 meV per Cr higher. The list leaves out further states, from +34 up.", "The electrons with a U may settle in several states, and this is the lowest that a search found in this cell.", "In our tests on oxides of tetravalent or pentavalent Cr, so narrow a gap in r²SCAN with a U was typically a quarter of HSE06's. So it may be several times too narrow, though the only one that we could set against measurement was too wide."]}}